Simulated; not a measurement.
{"formula": "IrSbSe", "space_group": "P2_13", "property": "phonon spectrum", "method": {"name": "harmonic phonons by finite displacements in r²SCAN", "program": "The DFT code for the forces and phonopy 4.13 for the interpolation, with our own scripts for the force constants and sums", "known_error": "In our tests of r²SCAN on insulators without moments, the highest optical frequency at Γ, without any longitudinal shift, was typically 1.3% from the measured one (91 crystals) and the entropy at 298 K 1.2% (62), with nine in ten within about 6 and 4%, but one soft polar mode was 30% too low."}, "notes": ["The force constants are from frozen waves at 4 distinct wavevectors, on a superlattice that is at least 12 Å across.", "The LO–TO splitting is from Born charges and ε∞ found by perturbation theory with r²SCAN.", "The optical frequencies at Γ are without the shift of the longitudinal modes.", "The sums over the modes are given whether or not the crystal survives to each temperature, and leave out anharmonicity and thermal expansion.", "An instability between the calculated wavevectors could be missed, as could a weak one to a uniform strain.", "The Debye temperature is that of a Debye spectrum with the same mean frequency, and can lie far from the usual one, which rests on the sound waves.", "The dispersion's lines are in the reciprocal axes of the conventional cell, and run from Γ up to the wave that doubles the primitive cell. A point with * is interpolated, which is least sure for the lowest branches, and can make a real mode imaginary. At ζ = 0 the longitudinal modes have their shift for that direction.", "The values leave out spin–orbit coupling.", "The remaining notes are on the crystal's structure and ground state.", "The gap in r²SCAN is typically 20 to 30% too narrow, by our tests."], "values": {"has_imaginary_modes": false, "highest_frequency_cm-1": 244, "optical_frequencies_at_gamma_cm-1": [104, 104, 104, 104, 114, 114, 151, 151, 151, 159, 159, 159, 159, 182, 182, 191, 191, 191, 208, 208, 208, 213, 213, 216, 216, 216, 217, 221, 221, 221, 238, 238, 238], "highest_longitudinal_frequency_at_gamma_cm-1": 240, "frequencies_at_zone_boundary_cm-1": {"X": [67, 67, 70, 70, 116, 116, 120, 120, 128, 128, 135, 135, 150, 150, 155, 155, 190, 190, 196, 196, 200, 200, 201, 201, 211, 211, 215, 215, 220, 220, 229, 229, 230, 230, 238, 238], "M": [91, 91, 95, 95, 108, 108, 108, 108, 127, 127, 131, 131, 150, 150, 150, 150, 190, 190, 191, 191, 203, 203, 204, 204, 213, 213, 214, 214, 222, 222, 226, 226, 238, 238, 239, 239], "R": [105, 105, 105, 105, 108, 108, 108, 108, 118, 118, 118, 118, 158, 158, 158, 158, 179, 179, 179, 179, 212, 212, 212, 212, 218, 218, 218, 218, 219, 219, 219, 219, 244, 244, 244, 244]}, "dispersion_cm-1": {"(ζ, 0, 0)": {"ζ = 0": [0, 0, 0, 104, 104, 104, 106, 114, 114, 151, 151, 151, 159, 159, 159, 163, 182, 182, 191, 191, 195, 208, 208, 208, 213, 213, 216, 216, 216, 217, 221, 221, 234, 238, 238, 240], "ζ = 1/4*": [35, 36, 66, 94, 97, 108, 115, 115, 119, 142, 144, 148, 152, 155, 159, 161, 187, 190, 191, 194, 195, 202, 205, 207, 210, 211, 215, 218, 220, 220, 223, 225, 233, 235, 237, 239], "ζ = 1/2": [67, 67, 70, 70, 116, 116, 120, 120, 128, 128, 135, 135, 150, 150, 155, 155, 190, 190, 196, 196, 200, 200, 201, 201, 211, 211, 215, 215, 220, 220, 229, 229, 230, 230, 238, 238]}, "(ζ, ζ, 0)": {"ζ = 0": [0, 0, 0, 104, 104, 104, 106, 114, 114, 151, 151, 151, 159, 159, 159, 163, 182, 182, 191, 191, 195, 208, 208, 208, 213, 213, 216, 216, 216, 217, 221, 221, 234, 238, 238, 240], "ζ = 1/4*": [51, 59, 84, 97, 101, 104, 112, 114, 124, 135, 137, 142, 151, 152, 156, 159, 189, 191, 194, 195, 197, 201, 204, 206, 207, 211, 215, 217, 220, 223, 224, 228, 232, 236, 237, 239], "ζ = 1/2": [91, 91, 95, 95, 108, 108, 108, 108, 127, 127, 131, 131, 150, 150, 150, 150, 190, 190, 191, 191, 203, 203, 204, 204, 213, 213, 214, 214, 222, 222, 226, 226, 238, 238, 239, 239]}, "(ζ, ζ, ζ)": {"ζ = 0": [0, 0, 0, 104, 104, 104, 106, 114, 114, 151, 151, 151, 159, 159, 159, 163, 182, 182, 191, 191, 195, 208, 208, 208, 213, 213, 216, 216, 216, 217, 221, 221, 234, 238, 238, 240], "ζ = 1/4*": [67, 67, 95, 101, 103, 106, 112, 114, 122, 130, 132, 136, 151, 151, 154, 157, 187, 187, 192, 192, 203, 203, 205, 206, 211, 212, 214, 217, 221, 223, 223, 230, 233, 238, 239, 239], "ζ = 1/2": [105, 105, 105, 105, 108, 108, 108, 108, 118, 118, 118, 118, 158, 158, 158, 158, 179, 179, 179, 179, 212, 212, 212, 212, 218, 218, 218, 218, 219, 219, 219, 219, 244, 244, 244, 244]}}, "density_of_states": {"bin_width_cm-1": 20, "percent_of_modes": [0, 0, 1, 3, 6, 11, 10, 12, 0, 13, 21, 20, 2]}, "mean_frequency_cm-1": 171, "mean_frequency_by_element_cm-1": {"Ir": 146, "Sb": 173, "Se": 195}, "debye_temperature_of_the_mean_frequency_K": 329, "widest_gap_cm-1": 16, "branch_groups": [{"branches": 16, "range_cm-1": [0, 163], "kinetic_energy_percent": {"Ir": 54, "Sb": 32, "Se": 15}}, {"branches": 20, "range_cm-1": [179, 244], "kinetic_energy_percent": {"Se": 48, "Sb": 35, "Ir": 17}}], "zero_point_energy_meV_per_atom": 31.9, "vibrational_free_energy_meV_per_atom": {"50 K": 32, "100 K": 29, "200 K": 11, "298 K": -17, "600 K": -146, "1000 K": -377}, "vibrational_entropy_J_per_K_mol_atoms": {"50 K": 2.4, "100 K": 9.7, "200 K": 22.9, "298 K": 31.9, "600 K": 48.8, "1000 K": 61.4}, "isochoric_heat_capacity_J_per_K_mol_atoms": {"50 K": 5.9, "100 K": 15.4, "200 K": 21.8, "298 K": 23.5, "600 K": 24.6, "1000 K": 24.8}, "isochoric_specific_heat_at_298_K_J_per_g_K": 0.179, "mean_on_site_force_constant_N_per_m": {"Ir": 269, "Sb": 234, "Se": 186}, "rms_displacement_along_one_axis_at_298_K_Å": {"Ir": 0.054, "Sb": 0.059, "Se": 0.061}, "rms_displacement_along_one_axis_at_0_K_Å": {"Ir": 0.026, "Sb": 0.03, "Se": 0.035}}, "structure": {"cell": {"a": 6.229}, "sites": [["Ir", "4a", 0.254, 0.254, 0.254], ["Sb", "4a", 0.626, 0.626, 0.626], ["Se", "4a", 0.8703, 0.8703, 0.8703]], "relaxed_in": "r²SCAN", "starting_structure": "a calculated one from the Materials Project"}, "ground_state": {"method": "r²SCAN", "program": "dft", "energy_above_hull_meV_per_atom": 0, "magnetic_order": "none"}, "notes_on_the_results": {"notes": ["The zone's boundary is listed only where a wave doubles the cell. The softest mode there has 49% of its kinetic energy on Ir, 34% on Sb and 17% on Se, and moves the atoms mostly across the wavevector."]}, "run_times": {"this_property": ["r²SCAN single point (12 atoms, 128 k-points): 20 s on 4 vCPUs (AMD EPYC).", "r²SCAN single point, 28 runs: from 14 s (12 atoms, 128 k-points) to 63 s (24 atoms, 4×4×4 k-mesh) on 16 vCPUs (AMD EPYC), summing to 16 min.", "r²SCAN DFPT permittivity and Born charges with their ground state (12 atoms, 54 k-points, further k-points of its own for the field's response): 28 s on 16 vCPUs (AMD EPYC).", "phonopy, phonon spectrum and thermal properties from given force constants (12 atoms): 2 s on 4 vCPUs (AMD EPYC).", "phonopy, phonon density of states from given force constants (12 atoms): 2 s on 4 vCPUs (AMD EPYC).", "phonopy, phonon dispersion from given force constants (12 atoms): 2 s on 4 vCPUs (AMD EPYC).", "Together these used 4.4 vCPU-hours."]}}